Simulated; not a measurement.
{"material": "amorphous Si₀.₅Zr₀.₅O₁.₄₅N₀.₃₆ on GaN", "family": "amorphous insulators on GaN and silicon carbide", "design": {"channel": "GaN", "host": "Zr", "guest": "Si", "share": 0.5, "nitrogen": 0.2}, "what": "band alignment of amorphous Si₀.₅Zr₀.₅O₁.₄₅N₀.₃₆ on GaN(0001)", "method": "The line-up is the mean of 10 stacks in r²SCAN, and the insulator's edges are the median of 6 vibrating cells in dielectric-dependent PBE0. All were quenched with the learned potential PET-MAD. The channel's edges are HSE06's, with spin–orbit coupling. The code is our DFT code, but for the channel's lattice and spin–orbit shift and the permittivity, which are VASP's. The interfaces are abrupt, with no interlayer. A stack has a gap if r²SCAN gives it over 0.3 eV at its one k-point. The others are averaged in, and the barriers are unsound if they are the majority. The optical permittivity is from r²SCAN in VASP.", "check_against_measurements": {"summary": "Barriers for holes were compared with 18 photoemission values from three groups, mostly of simple oxides on GaN. A change of insulator within one group's values was 0.63 eV off, against 1.03 eV for predicting no change, but among the metal oxides alone it was hardly better than predicting no change. Barriers for electrons failed the same check (1.6 eV off, no better than no change), and oxynitrides, the interface's own dipole and the other properties are unchecked.", "properties": {"barrier for holes": {"bar": "missed, with an error in a change of 0.63 eV, where 0.5 was allowed and predicting no change gives 1.03", "least_change_taken_as_resolved": "0.65 eV"}}, "failed": {"barrier for electrons": "an error in a change of 1.63 eV, against a bar of 0.50 and 1.60 for predicting no change"}}, "known_limit": "Against 12 measured cases on GaN and SiC, ten of this method's conduction edges were within about 0.8 eV, as often high as low. MgO's was about 3 eV too low, and that of an oxide of Al and Ti 1.5 eV too high. So a change in the barrier for electrons between insulators was no better than predicting none.", "caveats": ["By our own rule, a cell is partly crystallised if its cations' strongest Bragg peak is over half a perfect crystal's. Glassy ones have 0.15 to 0.4 of it, and some lie between.", "The hybrid's gaps of these glasses can miss those of real films by about 2 eV either way. Silica's is 9.9 eV against a measured 8.9 (Afanas'ev and Stesmans, 2000), and MgO's barriers on GaN are 2.3 eV for holes and 0.1 for electrons, against a measured 1.2 and 2.8 (Supardan and colleagues, 2019)."], "against_photoemission": "This very pair wasn't compared. In the check's SiO₂ on GaN, the barrier for holes is within 0.1 eV of the median of 2 series of measurements (whose values span 1.2 eV). In the check's ZrO₂ on GaN, the insulator's conduction edge over the channel's valence edge is 0.32 eV below one group's measured value, and the barrier for holes is 0.75 eV above one group's measured value. Nitrogen moves the valence edge, and this design may miss by another amount.", "percent_of_stacks_with_a_gap": 100.0, "channel_gap_ev": 3.154, "values": {"electron_barrier_ev": 2.145, "hole_barrier_ev": 0.455, "insulator_gap_ev": 5.755, "density_g_cm3": 3.776, "optical_permittivity": 3.594}, "standard_errors_of_sampling": {"electron_barrier_ev": 0.192, "hole_barrier_ev": 0.144, "insulator_gap_ev": 0.173, "density_g_cm3": 0.037, "optical_permittivity": 0.037}, "partly_crystallised_but_counted_with_the_rest": {"stacks": "0 of 10", "cells_of_the_glass": "0 of 6"}, "definitions": "The barrier for holes is the channel's valence edge less the insulator's, and that for electrons is the insulator's conduction edge less the channel's. By our own rule, the glass's valence edge passes over one filled level for every 20 anions, which in oxides usually puts it 0.2 to 0.7 eV under the highest, and with nitrogen can put it further. Its conduction edge passes over up to as many empty levels that are spread over fewer than ten atoms.", "run_times": ["r²SCAN and HSE06 on the channel's crystal in our DFT code (4 atoms): 11 s on 16 vCPUs (Intel Xeon).", "melt, quench and vibrations of the glass with PET-MAD, 6 runs (107 atoms): 1,983 to 2,077 s each on 4 vCPUs (AMD EPYC).", "r²SCAN relaxation of the glass in our DFT code, 6 runs (107 atoms): 164 to 730 s each on 16 vCPUs (AMD EPYC, Intel Xeon).", "levels of the glass in our DFT code, once with HSE06 and twice with dielectric-dependent PBE0, 6 runs (107 atoms): 337 to 569 s each on 16 vCPUs (Intel Xeon).", "melt and quench of the insulator on the channel with PET-MAD, 10 runs (289 atoms): 852 to 2,166 s each on 16 vCPUs (AMD EPYC, Intel Xeon).", "r²SCAN relaxation of the stack in our DFT code, 10 runs (379 atoms): 428 to 929 s each on 16 vCPUs (Intel Xeon)."]}